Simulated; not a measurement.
{"formula": "RuOCl2", "space_group": "Immm", "property": "infrared spectrum", "method": {"name": "r²SCAN+rVV10, from the harmonic vibrations at Γ and the Born charges, with those charges from Berry phases, and with the electronic permittivity in HSE06", "program": "dft", "known_error": "In our tests of r²SCAN on 200 measured infrared and Raman lines of 41 crystals, half of the frequencies were within 1.6% and nine in ten within 7%, soft ones worst, but no intensity was compared with a measurement; none of those tests was on a magnet."}, "notes": ["In our tests HSE06's electronic permittivity was 5% below the measured one in MnO, and 7 to 25% below PBEsol+U's in four oxides.", "Only a few kinds of bond are examined in naming a mode's motion, so it may also stretch others.", "The magnetic order has less symmetry than the atoms, and the modes are averaged over its domains, so any splitting that it causes is left out.", "The lines are at their harmonic, transverse frequencies. Stability away from Γ wasn't calculated. Intensities are areas, averaged over directions and for a mole of the formula as it's written. A relative one has the largest as 100, and is null where symmetry forbids the line. Brackets give the direction of the field that is absorbed. Only the main shares of the kinetic energy are given.", "The remaining notes are on the crystal's structure and ground state.", "Without a U, the gap in r²SCAN+rVV10 of a compound with moments on an open d shell can be several times too narrow.", "r²SCAN+rVV10 can choose the wrong magnetic order, or give one to a crystal that really has none."], "caution": "The crystal's structure or ground state is in some doubt; see the notes after the results.", "structure": {"cell": {"a": 3.533, "b": 3.662, "c": 11.233}, "sites": [["Ru", "2a", 0, 0, 0], ["O", "2d", 0.5, 0, 0.5], ["Cl", "4j", 0.5, 0, 0.1432]], "relaxed_in": "r²SCAN+rVV10", "starting_structure": "a calculated one from the Materials Project"}, "values": {"infrared_active_lines": 6, "strongest_line_cm-1": 683, "its_intensity_km_per_mol": 18447, "total_intensity_km_per_mol": 19169, "highest_polar_longitudinal_frequency_cm-1": 964, "lines": [{"frequency_cm-1": 146, "symmetry": "B3g", "relative_intensity": null, "raman_active": true, "kinetic_energy": "Cl 100%"}, {"frequency_cm-1": 193, "symmetry": "B2u (∥ b)", "relative_intensity": 1, "raman_active": false, "kinetic_energy": "Cl 62%, Ru 35%"}, {"frequency_cm-1": 281, "symmetry": "B2g", "relative_intensity": null, "raman_active": true, "kinetic_energy": "Cl 100%"}, {"frequency_cm-1": 283, "symmetry": "B3u (∥ a)", "relative_intensity": 2, "raman_active": false, "kinetic_energy": "Cl 61%, Ru 39%"}, {"frequency_cm-1": 293, "symmetry": "B1u (∥ c)", "relative_intensity": 0, "raman_active": false, "kinetic_energy": "Cl 62%, Ru 33%"}, {"frequency_cm-1": 304, "symmetry": "Ag", "relative_intensity": null, "raman_active": true, "kinetic_energy": "Cl 100%"}, {"frequency_cm-1": 436, "symmetry": "B3u (∥ a)", "relative_intensity": 0, "raman_active": false, "kinetic_energy": "O 91%"}, {"frequency_cm-1": 440, "symmetry": "B1u (∥ c)", "relative_intensity": 0, "raman_active": false, "kinetic_energy": "O 87%"}, {"frequency_cm-1": 683, "symmetry": "B2u (∥ b)", "relative_intensity": 100, "raman_active": false, "kinetic_energy": "O 88%", "motion": "stretches Ru–O"}]}, "ground_state": {"method": "r²SCAN+rVV10", "program": "dft", "energy_above_hull_meV_per_atom": 0, "magnetic_order": "antiferromagnetic"}, "notes_on_the_results": {"notes": ["By symmetry, the optical modes are Ag + B2g + B3g, seen in Raman spectra alone; and 2B1u + 2B2u + 2B3u, seen in infrared spectra alone.", "The Born charges, as means over directions and each element's atoms, are 8.04 for Ru, −5.71 for O and −1.16 for Cl. A line's dipole needn't follow from the mean Born charges, since their principal values run from 1.99 to 17.86 for Ru, from −15.99 to −0.41 for O and from −1.77 to −0.79 for Cl.", "The remaining notes are on the crystal's structure and ground state.", "The ground state leaves out spin–orbit coupling, which is strong on Ru, and can change or remove the moments, and with them the order and any gap."]}, "run_times": {"this_property": ["r²SCAN+rVV10 finite-difference Γ-point phonons with their ground state (8 atoms, 144 k-points, spin-polarised): 52 s on 16 vCPUs (AMD EPYC).", "r²SCAN+rVV10 single point with Berry-phase polarisation, 9 runs (8 atoms, 605 k-points, spin-polarised): 8 to 45 s each on 16 vCPUs (AMD EPYC), summing to 4.5 min.", "HSE06 single point (8 atoms, 60 k-points, spin-polarised): 16 s on 16 vCPUs (AMD EPYC).", "HSE06 DFPT permittivity and Born charges with their ground state (8 atoms, 60 k-points, 2,080-point k-mesh for the field's response in a reduced basis, 32-point k-mesh for the exact exchange in that response, spin-polarised): 89 min on 32 vCPUs (Intel Xeon).", "Together these used 49 vCPU-hours."]}}